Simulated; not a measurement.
{"material": "amorphous Ga₂₆Ge₂₀Se₅₄", "nominal_atomic_percent": {"Ga": 26.0, "Ge": 20.0, "Se": 54.0}, "how_its_cells_were_made": "A learned potential (a NEP) cooled 6 melts of about 100 atoms (starting temperature 1200 K) at 0.7 K/ps, under 0.3 GPa, and another, PET-MAD, annealed them. VASP, in r²SCAN+rVV10 without spin, then relaxed each glass's atoms and volume at 0 K. The melts were cooled under a load, which was chosen to bring six trial glasses near their measured densities. So fast a quench leaves more disorder than a real glass has, and the composition may really crystallise or unmix.", "cell": "Number 3 of 6. One cell's values scatter about the glass's.", "atoms_in_the_cell": {"Ga": 26, "Ge": 20, "Se": 54}, "structure": {"method": "A learned potential's quench, last relaxed in r²SCAN+rVV10 by our DFT code.", "cubic_cell_side_angstrom": 13.766, "positions_angstrom": {"Ga": [[6.52, 0.96, 3.23], [4.31, 0.97, 11.83], [2.19, 13.56, 8.8], [3.31, 5.98, 8.23], [7.53, 4.64, 4.25], [12.0, 13.23, 6.96], [6.34, 11.13, 2.85], [9.13, 12.13, 4.82], [13.22, 11.59, 10.38], [13.61, 7.46, 7.12], [11.36, 6.04, 4.13], [6.73, 4.98, 7.75], [5.81, 12.32, 9.38], [1.54, 3.08, 9.97], [10.44, 4.37, 13.67], [6.38, 10.04, 6.67], [4.72, 3.77, 1.53], [3.82, 13.1, 5.55], [9.02, 5.08, 10.74], [6.49, 8.01, 10.27], [12.47, 9.95, 4.71], [2.86, 11.14, 11.56], [9.71, 12.44, 9.88], [0.97, 7.25, 2.98], [10.79, 10.06, 12.67], [8.43, 7.49, 12.72]], "Ge": [[0.12, 3.77, 7.08], [7.66, 1.82, 10.6], [10.51, 1.97, 4.79], [11.7, 5.37, 1.81], [2.13, 10.01, 4.87], [0.47, 6.36, 10.9], [1.15, 3.47, 1.31], [0.56, 8.28, 12.52], [3.33, 6.36, 2.64], [9.4, 13.3, 13.09], [5.46, 7.46, 3.4], [13.22, 1.81, 13.15], [8.42, 8.85, 4.48], [12.61, 5.27, 9.39], [12.11, 1.2, 2.53], [5.76, 7.88, 5.8], [0.38, 0.48, 7.35], [3.59, 13.55, 1.94], [12.69, 13.28, 12.13], [2.14, 9.43, 0.42]], "Se": [[2.64, 3.68, 7.87], [8.12, 4.99, 13.03], [7.6, 6.56, 2.73], [1.66, 11.75, 13.5], [10.76, 8.25, 4.97], [4.2, 5.82, 0.44], [3.82, 1.78, 0.34], [11.23, 4.34, 11.33], [4.4, 0.01, 7.87], [10.23, 8.23, 0.3], [0.59, 1.9, 5.49], [11.53, 7.05, 8.16], [1.69, 12.43, 4.86], [5.38, 2.53, 10.46], [4.25, 1.2, 4.07], [10.56, 1.36, 7.13], [3.0, 4.05, 3.3], [8.75, 10.57, 6.65], [10.75, 1.93, 0.46], [3.57, 7.05, 6.14], [1.69, 11.26, 9.41], [3.09, 8.78, 11.85], [13.24, 2.18, 9.01], [8.9, 7.47, 10.23], [11.52, 12.04, 0.17], [7.0, 3.12, 2.24], [1.57, 7.48, 8.95], [13.72, 6.31, 0.97], [8.42, 3.63, 8.93], [12.55, 9.36, 11.1], [5.94, 3.83, 5.83], [5.79, 11.82, 5.15], [5.03, 12.39, 11.7], [4.99, 9.39, 2.05], [5.44, 9.97, 8.91], [11.61, 12.25, 4.69], [0.17, 9.79, 6.6], [9.79, 4.44, 5.25], [7.8, 13.52, 8.8], [1.92, 4.65, 11.68], [2.04, 0.9, 10.99], [8.75, 10.81, 2.8], [5.31, 5.91, 9.61], [8.83, 10.99, 11.56], [12.91, 3.54, 2.94], [6.28, 8.46, 12.58], [0.01, 6.11, 5.0], [10.66, 0.52, 11.09], [0.38, 9.65, 2.96], [11.49, 11.46, 8.57], [0.63, 0.86, 1.39], [7.73, 6.95, 6.83], [8.21, 0.63, 4.9], [6.16, 13.08, 1.47]]}}, "density": {"method": "The volume that VASP's r²SCAN+rVV10 gave after the learned potential's quench.", "known_error": "It was about 4% under the measured density in 32 chalcogenide glasses and films.", "g_per_cm3": 4.79}, "thermal_conductivity": {"method": "Calculated by the harmonic theory of Allen and Feldman, in r²SCAN+rVV10 without spin, by our plane-wave PAW DFT code. That relaxed the cell's atoms again at its volume, to 0.003 eV/Å, and found its force constants by perturbation theory, at 420 eV and Γ. They were interpolated to 4×4×4 wavevectors, with the long-ranged forces of the Born charges. A mode's diffusivity sums its couplings to the others by the heat flux, and we gave that sum's delta function a Gaussian's standard deviation of 0.47 meV, which is four spacings of the lower half of the modes. The modes have Bose–Einstein statistics, and the structure is frozen at every temperature. Anharmonicity, the long free paths of sound waves, any electrons' heat and a film's interfaces are left out.", "known_error": "It usually reads low, and it failed its check on changes. For about 35 chalcogenide glasses and films at room temperature, it gave a median of about 0.75 of the measured value, and 0.6 to 1.15 for eight in ten. Most bulk selenides read about 0.7, as did Ge₂Sb₂Te₅, the best-measured film, while one laboratory's films and two Te-rich glasses mostly read high. It followed the changes among bulk Ge–Ga–Se glasses, but among like tellurides it did worse than assuming none. Other temperatures are unchecked, and many such glasses soften or crystallise below 600 K.", "at_300_k_w_per_m_k": 0.219, "along_x_y_and_z_at_300_k_w_per_m_k": [0.219, 0.253, 0.185], "by_temperature_w_per_m_k": {"100 K": 0.186, "150 K": 0.204, "200 K": 0.212, "250 K": 0.216, "300 K": 0.219, "400 K": 0.221, "500 K": 0.223, "600 K": 0.223}}, "dielectric_response": {"method": "Perturbation theory in r²SCAN+rVV10 by our DFT code, on one shifted k-point, with the ions' part from the harmonic modes at Γ. One soft mode can dominate that part in a cell.", "known_error": "These weren't checked against measurements, and defect levels in a quenched cell's gap can inflate them. In 99 chalcogenide cells the electronic constant was a median 6% above that of a method in VASP, and the static one 9%.", "electronic_dielectric_constant": 8.49, "static_dielectric_constant": 14.8, "mean_born_charges_e": {"Ga": 2.53, "Ge": 1.81, "Se": -1.89}}, "run_times": ["r²SCAN+rVV10 relaxation, perturbation theory with a field and Allen–Feldman sums in our DFT code (100 atoms): 3,634 s on 16 vCPUs (AMD EPYC)."]}